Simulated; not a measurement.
{"formula": "Ba8IrCu2", "space_group": "C2/m", "property": "electric field gradients and quadrupole couplings", "method": {"name": "r²SCAN+rVV10", "program": "our DFT code", "known_error": "In our tests on 74 crystals, none a known magnet or with a U, 83 quadrupole couplings lay typically 10% from the measured ones, but small ones can be far off, and in four salts with nearly degenerate d orbitals Fe's Mössbauer splittings were mostly 1.6 to 3 times too large."}, "notes": ["The gradients are for atoms at rest. Vzz is the tensor's principal value of largest size. A coupling is the size of eQVzz/h, for the isotope's tabulated quadrupole moment Q (Stone, IAEA, INDC(NDS)-0833, 2021). A site's number counts its element's sites in the structure's order. The gradients are calculated with harder PAW data than usual, which can change the gradients at elements other than Ir by about a tenth.", "Spin–orbit coupling is left out, which can move the gradients at and beside Ir. In our tests it moved some heavy elements' by next to nothing, and Bi's in Bi₂Se₃ by over half.", "The gradient at Ir is less sure than the known error says. In our repeats of gradients over 0.3 × 10²¹ V/m² that passed our other checks, our DFT code's and VASP's sizes differed by over a quarter at 17 of 48 sites of Ni and 12 of 44 of Ir, against 4% of all others.", "The gradients are those of the magnetic state, whose order, uneven filling of the orbitals or slight distortion can give a site a gradient or an asymmetry that the structure's symmetry forbids. Where it makes a site's atoms differ, the largest is given. An NQR line leaves out the hyperfine field of that order, which would split it.", "The remaining notes are on the crystal's structure and ground state.", "r²SCAN+rVV10 can give a metal moments that are too large, or that the real one lacks, and can choose the wrong order."], "caution": "Some of these results are doubtful; see the notes after them.", "structure": {"cell": {"a": 14.819, "b": 8.532, "c": 8.451, "beta": 88.89}, "sites": [["Ba", "4i", 0.1946, 0, 0.1084], ["Ba", "4i", 0.2848, 0, 0.5902], ["Ba", "8j", 0.0356, 0.2434, 0.7532], ["Ir", "2a", 0, 0, 0], ["Cu", "4i", 0.0794, 0, 0.461]], "relaxed_in": "r²SCAN+rVV10", "starting_structure": "a calculated one from the Alexandria database"}, "values": {"sites": {"Ba1": {"Vzz_1e21_V_per_m2": -2.19, "asymmetry": 0.02, "isotope": "137Ba", "quadrupole_coupling_size_MHz": 12.5, "highest_NQR_line_MHz": 6.25}, "Ba2": {"Vzz_1e21_V_per_m2": 5.7, "asymmetry": 0.19, "isotope": "137Ba", "quadrupole_coupling_size_MHz": 32.5, "highest_NQR_line_MHz": 16.4}, "Ba3": {"Vzz_1e21_V_per_m2": 3.46, "asymmetry": 0.81, "isotope": "137Ba", "quadrupole_coupling_size_MHz": 19.8, "highest_NQR_line_MHz": 10.9}, "Cu": {"Vzz_1e21_V_per_m2": 3.49, "asymmetry": 0.39, "isotope": "63Cu", "quadrupole_coupling_size_MHz": 18.6, "highest_NQR_line_MHz": 9.52}}}, "ground_state": {"method": "r²SCAN+rVV10", "program": "our DFT code", "energy_above_hull_meV_per_atom": 70, "magnetic_order": "ferromagnetic", "kind_of_order_is_decided_in_this_method": false}, "notes_on_the_results": {"notes": ["By Löwdin's projections, Ir's d orbitals hold 8.29 electrons, and dxy + dx²−y² − (dxz + dyz)/2 − dz² is +0.01, with z along the axis of Vzz. These counts move charge from anions to cations, so they compare only between sites with like neighbours, and to about 0.03 electron. A positive imbalance makes Vzz more positive, but uneven p orbitals, which aren't counted, often outweigh it.", "At Ba1, Ba2, Ba3 and Cu, a coarser mesh of k-points may change the gradient by up to a quarter, or by 0.04 × 10²¹ V/m² where it is small.", "Where the asymmetry is near 1, Vzz's sign and axis say little.", "The remaining notes are on the crystal's structure and ground state.", "The magnetic order is undecided, since the lowest states are too close to rank with confidence."]}, "run_times": {"this_property": ["Our DFT code, r²SCAN+rVV10 single point with electric field gradients, 2 runs (11 atoms, spin-polarised, 800 eV cutoff): 8.4 min (180 k-points) and 14 min (432 k-points) on 16 vCPUs (AMD EPYC).", "Our DFT code, r²SCAN+rVV10 single point (11 atoms, 180 k-points, spin-polarised): 2.1 min on 16 vCPUs (AMD EPYC).", "Together these used 6.7 vCPU-hours."]}}